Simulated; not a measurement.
{"formula": "Li3BiBr6", "space_group": "C2", "property": "spin–orbit splittings at the band edges", "method": {"name": "r²SCAN with spin–orbit coupling", "program": "dft", "known_error": "In our tests on 11 semiconductors with no atom heavier than tellurium, r²SCAN's split-off energies were typically 5% under the measured ones (in Carrier and Wei, arXiv:cond-mat/0403409), while its gaps are usually too narrow, and its spin splittings have had only one test against measurement (Sakano et al., arXiv:1205.3005)."}, "notes": ["The bands, and so the gap, were made self-consistent with spin–orbit coupling, with no atom moved.", "Coordinates of k are in the reciprocal axes of the conventional cell.", "The remaining notes are on the crystal's structure and ground state.", "Without spin–orbit coupling, the gap in r²SCAN+rVV10 of a compound of Pb, Bi or Po can be far wider than the real one, as it is in PbTe and Bi₂Te₃.", "With spin–orbit coupling a gap in r²SCAN+rVV10 is usually too narrow, so it needn't be nearer the real one than the gap without."], "values": {"r²SCAN_gap_without_the_coupling_eV": 3.65, "r²SCAN_gap_with_the_coupling_eV": 2.69, "valence_top_at": "near k = (0.22, 0.17, 0.19)", "conduction_bottom_at": "near k = (0.26, 1, −0.22)", "valence_spin_splitting_meV": 10, "conduction_spin_splitting_meV": 29}, "structure": {"cell": {"a": 6.862, "b": 11.952, "c": 6.796, "beta": 110.05}, "sites": [["Li", "2a", 0, 0, 0], ["Li", "2a", 0, 0.3388, 0], ["Li", "2b", 0, 0.508, 0.5], ["Bi", "2a", 0, 0.6686, 0], ["Br", "4c", 0.246, 0.498, 0.2563], ["Br", "4c", 0.2392, 0.1628, 0.2496], ["Br", "4c", 0.2406, 0.3456, 0.7597]], "relaxed_in": "r²SCAN+rVV10", "starting_structure": "a calculated one, made by putting other elements into a structure from the Materials Project or the Crystallography Open Database and relaxing it with the learned potential PET-OMat"}, "ground_state": {"method": "r²SCAN+rVV10", "program": "dft", "energy_above_hull_meV_per_atom": 5, "magnetic_order": "none"}, "notes_on_the_results": {"notes": ["Without the coupling, the conduction edge at the zone-boundary point k = (0, 0, 0.5) has three levels within 613 meV. With it, the second pair of levels there lies 1.56 eV higher than the first, and the third 1.97 eV higher. The closest fit to one threefold level has a split-off energy of 1.70 eV. That doesn't count as a value, since levels so far apart may be unrelated, and fit by chance.", "Without the coupling, the valence edge isn't a threefold level that lies clear of the other bands, so it gets no split-off energy.", "Spins at the valence edge: the band's two branches lie 10 meV apart. The edge is a valley away from the k-points at which time reversal makes them meet, so it has no linear coefficient. Of such points the band comes nearest to the edge at the zone-boundary point k = (0, 0, 0.5), 104 meV lower, near which its branches part by 2αk, with α of 0.13 eV Å roughly along [3 0 2] and next to nothing across it.", "Spins at the conduction edge: the band's two branches lie 29 meV apart, with their spins along [1 0 3]. The edge is a valley away from the k-points at which time reversal makes them meet, so it has no linear coefficient. Of such points the band comes nearest to the edge at the zone-boundary point k = (0, 0, 0.5), 31 meV higher, near which its branches part by 2αk, with α of 0.15 eV Å along [2 0 3], 0.05 roughly along [2 0 −1], and next to nothing at right angles to both."]}, "run_times": {"this_property": ["r²SCAN single point, 2 runs (10 atoms): 8 s (36 k-points) and 22 s (180 k-points) on 4 vCPUs (Intel Xeon 6975P-C).", "r²SCAN single point with band energies, 2 runs (10 atoms, 36 k-points): 12 s (bands at 17 k-points) and 27 s (bands at 70 k-points) on 4 vCPUs (Intel Xeon).", "r²SCAN single point with band energies (10 atoms, 36 k-points, bands at 23 k-points): 3 s on one H100 GPU.", "r²SCAN+SOC single point with band energies (10 atoms, 36 k-points, with a search for the band edges over many further k-points): 38 s on 16 vCPUs (Intel Xeon).", "Together these used 15 vCPU-minutes and 3 s of an H100."]}}